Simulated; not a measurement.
{"formula": "Y6SeS5", "space_group": "C2/m", "property": "plasma frequency and Fermi velocity", "method": {"name": "r²SCAN", "program": "The DFT code and BoltzTraP2 26.3.1", "known_error": "In our tests on 28 metals, its plasma frequencies missed the measured ones by 13% in the median and were mostly too high, most of all in the magnets Fe and FeSn, at 1.7 and 2.6 times the measured."}, "notes": ["BoltzTraP2 interpolated the bands from 4906 irreducible k-points. The sums over the Fermi surface are at 300 K, without spin–orbit coupling. The plasma frequency is Drude's, unscreened. All electrons are taken to have one mean free path λ, which isn't calculated. Correlations that make electrons heavier are left out."], "structure": {"cell": {"a": 6.819, "b": 11.818, "c": 6.824, "beta": 109.45}, "sites": [["Y", "4i", 0.2537, 0, 0.7367], ["Y", "8j", 0.2405, 0.3288, 0.7339], ["Se", "2a", 0, 0, 0], ["S", "2d", 0, 0.5, 0.5], ["S", "4g", 0, 0.3328, 0], ["S", "4h", 0, 0.1628, 0.5]], "relaxed_in": "r²SCAN", "starting_structure": "a calculated one from the Alexandria database"}, "values": {"plasma_frequency_eV": 4.51, "rms_fermi_velocity_1e5_m_per_s": 6.62, "resistivity_times_mean_free_path_1e-16_ohm_m2": 17.2, "lowest_plasma_frequency_eV": 3.5, "highest_plasma_frequency_eV": 5.02, "resistivity_times_mean_free_path_along_best_axis_1e-16_ohm_m2": 14.3, "resistivity_times_mean_free_path_along_worst_axis_1e-16_ohm_m2": 26.3}, "ground_state": {"method": "r²SCAN", "program": "dft", "energy_above_hull_meV_per_atom": 8, "magnetic_order": "none"}, "notes_on_the_results": {"notes": ["The plasma frequency is 5.02 eV at 3° from a, 4.86 along b and 3.50 at 3° from the normal to the ab plane, with a root mean square of 4.51. On their own k-mesh, these sums have 0.38 states per eV and atom at the Fermi level.", "The resistivity times λ is 14.3 × 10⁻¹⁶ Ω m² at 4° from a, 15.2 along b and 26.3 at 4° from the normal to the ab plane, with a harmonic mean of 17.2."]}, "run_times": {"this_property": ["r²SCAN single point with band energies, 11 runs (12 atoms, 192 k-points): from 13 s (bands at 94 k-points) to 63 s (bands at 1,635 k-points) on 16 vCPUs, summing to 5.8 min.", "BoltzTraP2, band interpolation and Boltzmann transport, 4 runs (12 atoms, 6 bands): from 4 s (94 irreducible k-points) to 14 s (1,686 irreducible k-points) on 4 vCPUs (AMD EPYC), summing to 27 s.", "BoltzTraP2, band interpolation and Boltzmann transport (12 atoms, 6 bands, 4,906 irreducible k-points): 68 s on 32 vCPUs (AMD EPYC).", "Together these used 2.2 vCPU-hours."]}}